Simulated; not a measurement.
{"formula": "Au8ZnGa2", "space_group": "P-1", "property": "relaxed structure and formation energy", "method": {"name": "r²SCAN", "program": "dft", "known_error": "On alloys and other crystals with few anions or none in our tests, it missed measured formation enthalpies by 0.05 eV per atom and volumes by 1.5% on average. Its competing phases and elements may have used any of our builds. Put on one zero, their energies agreed within 0.13 meV per atom in nine of ten, but about one magnetic run in fifty ended in another state."}, "notes": ["The values with spin–orbit coupling rest on a further run, with no atom moved. All the others leave it out.", "The hull is built from a list of measured and predicted phases of these elements, in the same method. Most of those were relaxed by a learned potential and then loosely by DFT, which in a few left the potential's cell as it was.", "In our tests the cohesive energies of 22 transition metals missed by 0.4 eV per atom on average, and a compound carries its elements' errors in proportion.", "The states at the Fermi level are averaged over about 0.1 eV.", "A label such as Au1 counts that element's sites, in the structure's order.", "The formation energy is relative to fcc Au, hcp Zn and α-Ga.", "Our list of phases has no other structure of this formula, so none was compared."], "values": {"formation_energy_eV_per_atom": -0.127, "energy_above_hull_meV_per_atom": 12, "cohesive_energy_eV_per_atom": 3.27, "band_gap_eV": 0.0, "states_at_fermi_level_per_eV_per_atom": 0.22, "unenhanced_sommerfeld_coefficient_mJ_per_K2_per_mol_of_atoms": 0.51, "density_g_per_cm3": 15.46, "volume_Å3_per_atom": 17.38, "magnetic_order": "none", "formation_energy_with_spin_orbit_eV_per_atom": -0.132, "band_gap_with_spin_orbit_eV": 0.0, "states_at_fermi_level_with_spin_orbit_per_eV_per_atom": 0.22, "dimensions_of_bonding": 3, "is_polar": false, "nearest_neighbours_Å": {"Au–Ga": 2.57, "Au–Zn": 2.74}, "neighbours": {"Au1": "2 Ga at 2.62 and 2.67 Å, 1 Zn at 2.75 Å and 8 Au at 2.81 to 3.19 Å", "Au2": "3 Ga (2 at 2.66 and 1 at 2.67 Å), 1 Zn at 2.82 Å and 8 Au at 2.90 to 3.22 Å", "Au3": "2 Ga at 2.57 and 2.62 Å, 1 Zn at 2.74 Å and 7 Au at 2.81 to 2.98 Å", "Au4": "2 Zn at 2.82 and 2.84 Å, 1 Ga at 2.86 Å and 9 Au at 2.86 to 3.22 Å", "Zn": "10 Au at 2.74 to 2.84 Å", "Ga": "8 Au at 2.57 to 2.86 Å"}, "shortest_distances_of_other_pairs_Å": {"Ga–Ga": 3.95}, "lowest_mixture_of_other_formulas": [{"formula": "Au3Ga2", "space_group": "Pnma", "share_of_atoms": 0.455, "formation_energy_eV_per_atom": -0.187, "structure_is_from": "Alexandria"}, {"formula": "Au3Zn", "space_group": "Cmce", "share_of_atoms": 0.364, "formation_energy_eV_per_atom": -0.149, "structure_is_from": "the Materials Project"}, {"formula": "Au", "share_of_atoms": 0.182}], "energy_above_that_mixture_meV_per_atom": 12}, "structure": {"cell": {"a": 4.762, "b": 6.195, "c": 7.389, "alpha": 109.41, "beta": 106.88, "gamma": 96.66}, "sites": [["Au", "2i", 0.1768, 0.9632, 0.375], ["Au", "2i", 0.2139, 0.4383, 0.3342], ["Au", "2i", 0.2867, 0.6522, 0.0417], ["Au", "2i", 0.3774, 0.8682, 0.7675], ["Zn", "1a", 0, 0, 0], ["Ga", "2i", 0.2651, 0.3741, 0.6793]], "relaxed_in": "r²SCAN", "before_relaxation": {"source": "a calculated one from the Alexandria database", "space_group": "P-1", "cell": {"a": 5.022, "b": 5.809, "c": 7.56, "alpha": 107.31, "beta": 106.99, "gamma": 96.22}, "sites": [["Au", "2i", 0.1879, 0.9511, 0.3766], ["Au", "2i", 0.2186, 0.435, 0.3351], ["Au", "2i", 0.278, 0.6387, 0.0312], ["Au", "2i", 0.3611, 0.8761, 0.7621], ["Zn", "1a", 0, 0, 0], ["Ga", "2i", 0.2779, 0.3664, 0.6827]]}}, "notes_on_the_results": {"notes": ["DFT reaches this structure both by itself and after a learned potential has taken the relaxation's first steps. No distortion of lower symmetry was looked for, except any that an order of spins or orbitals brings, so the crystal may be unstable against one.", "No lower state came from starting with parallel spins."]}, "run_times": {"relaxation_and_ground_state": ["The learned potential PET-MAD, first guess at the structure, which DFT may not use (11 atoms): 13 s on 4 vCPUs (AMD EPYC).", "r²SCAN single point, 2 runs (11 atoms, spin-polarised): 17 s (45 k-points) and 19 s (48 k-points) on 4 vCPUs (AMD EPYC).", "r²SCAN single point, 4 runs (11 atoms): from 8 s (200 k-points, light settings) to 24 s (539 k-points) on 16 vCPUs (AMD EPYC), summing to 61 s.", "r²SCAN relaxation, 5 runs (11 atoms): from 15 s (96 k-points, 6 steps) to 51 s (539 k-points, 6 steps) on 16 vCPUs (AMD EPYC), summing to 2.3 min.", "r²SCAN single point with band energies (11 atoms, 240 k-points, bands at 664 k-points): 29 s on 16 vCPUs (AMD EPYC).", "r²SCAN single point with density of states (11 atoms, 96 k-points, 768-point k-mesh for the density of states): 12 s on 16 vCPUs (AMD EPYC).", "r²SCAN+SOC single point with density of states (11 atoms, 96 k-points, 768-point k-mesh for the density of states): 73 s on 16 vCPUs (AMD EPYC).", "Together these used 87 vCPU-minutes."]}}